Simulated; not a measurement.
{"formula": "BaPdPtSn2", "space_group": "P4/nmm", "property": "optical response and colour of a metal", "method": {"name": "r²SCAN", "program": "dft", "known_error": "In our tests on 21 metals, its reflectance near 633 nm missed the measured one by 4 percentage points in the median, but by 19 to 28 in copper, TiN and AuAl₂, and in an earlier test by 38 in VN."}, "notes": ["The spectrum is that of independent particles, without local fields or spin–orbit coupling. The free electrons' damping isn't calculated, but taken as 0.1 eV. The transitions between bands are smeared by 0.1 eV, and their lifetimes, which would smooth peaks and dips, are left out.", "A reflectance is a flat surface's at normal incidence, and the colour is that of its mirror reflection in daylight. They and ε are means over polarisations. The film is free-standing and has that mean ε, and the sunlight is AM1.5G. The sphere is far smaller than the wavelength, and a value for a range is a mean over photon energy.", "The lowest plasmon is taken as the first energy at which ε₁ rises through zero with an ε₂ under 2, or under 5 if that zero is sharp. The strongest peak of energy loss can lie far higher. Over 8 eV ε₁ often grazes zero, so the plasmon can be many eV wide, and another zero could have counted. Its energy hasn't been tested against measurement."], "values": {"unscreened_plasma_energy_of_free_electrons_eV": 4.06, "least_unscreened_plasma_energy_over_polarisations_eV": 2.92, "polarisation_of_plasmon_and_onset": "across c", "lowest_plasmon_eV": 11.37, "interband_onset_eV": null, "reflectance_percent": {"450 nm": 42, "550 nm": 58, "633 nm": 67, "650 nm": 67}, "permittivity_at_633_nm": {"ε1": -10, "ε2": 12}, "interband_ε2": {"0.5 eV": 50, "0.75 eV": 58, "1 eV": 42, "1.25 eV": 26, "1.5 eV": 23, "2 eV": 11, "3 eV": 6.2, "5 eV": 7.4}, "plasmonic_quality_−ε1/ε2_at_633_nm": 0.85, "colour_CIELAB": {"L*": 81, "a*": 1, "b*": 16, "C*": 16}, "sunlight_absorbed_by_an_opaque_piece_percent": 38, "daylight_through_a_10_nm_film_percent": 41, "width_of_hyperbolic_range_eV": 0.0, "absorption_of_a_small_sphere_in_water_um2_per_um3": {"400 to 700 nm": 31, "700 to 1350 nm": 5.2}, "mean_interband_ε2_from_800_to_2500_nm": 39}, "structure": {"origin_choice": 2, "cell": {"a": 4.802, "c": 10.542}, "sites": [["Ba", "2c", 0.25, 0.25, 0.2467], ["Pd", "2a", 0.75, 0.25, 0], ["Pt", "2c", 0.25, 0.25, 0.6249], ["Sn", "2b", 0.75, 0.25, 0.5], ["Sn", "2c", 0.25, 0.25, 0.8823]], "relaxed_in": "r²SCAN", "starting_structure": "a guess, made by putting other elements into another crystal's structure, and relaxing or resizing it with learned potentials"}, "ground_state": {"method": "r²SCAN", "program": "dft", "energy_above_hull_meV_per_atom": 0, "magnetic_order": "none"}, "notes_on_the_results": {"notes": ["The free electrons' plasma energy is 4.06 eV (4.5 across c and 2.9 along c). The plasmon is given for light polarised across c, where the crystal conducts best. That polarisation's ε₁ first rises through zero at 3.23 eV, but with an ε₂ of 6.4 that is too damped to count as a plasmon. The lowest zero that is sharp, or has little loss, is the plasmon at 11.37 eV.", "Up to 8 eV, the mean ε₂ of the transitions between bands has a local peak of 7.4 at 4.8 eV. For light polarised across c, the ε₂ of the transitions between bands is already over 1 at 0.3 eV, the lowest energy that is looked at, so no onset is given. A clear window, in which it stays under 1 just above the plasmon, is looked for only where the plasmon lies under 5 eV.", "At 633 nm, by axis, ε is −8.7 + 13i across c and −14 + 11i along c. Depending on the polarisation, it reflects 63% across c and 74% along c, a contrast of 10 points by the unrounded values.", "Between 0.5 and 5 eV, a small sphere of it in water absorbs with its most prominent peak at 2.66 eV, where its cross-section for each volume is 45 μm² per μm³ and ε is −2.7 + 3.8i for the polarisation that absorbs most. By 5 eV that cross-section has risen further, to 56. The sphere's plasmon needs ε₁ near −3.5 and a small ε₂.", "From 4.92 eV to 5.93 eV, ε₁ is negative for one polarisation and positive for another, and that is the widest of several such stretches. But to count as hyperbolic it has to be larger in size than ε₂ in both, and no such range is 0.05 eV wide. Within that stretch it comes nearest at 5.02 eV, where ε is 0.73 + 6.8i across c and −0.89 + 8.5i along c."]}, "run_times": {"this_property": ["r²SCAN single point with independent-particle optics (10 atoms, 256 k-points, 128-point k-mesh for the optics, 176 bands, k·p interpolation between the k-points): 2.6 min on 4 vCPUs (AMD EPYC)."]}}